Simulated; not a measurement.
{"formula": "La2MgSnO6", "space_group": "P2_1/c", "property": "electric field gradients and quadrupole couplings", "method": {"name": "r²SCAN", "program": "dft", "known_error": "In our tests on 74 crystals, 83 quadrupole couplings of various elements lay typically 10% from the measured ones, and within 25% four times in five, though small ones can be far off."}, "notes": ["The gradients are for atoms at rest. Vzz is the tensor's principal value of largest size. A coupling is the size of eQVzz/h, for the isotope's tabulated quadrupole moment Q (Stone, IAEA, INDC(NDS)-0833, 2021). A site's number counts its element's sites in the structure's order.", "Spin–orbit coupling is left out, which can move the gradients at and beside Sn. In our tests it moved some heavy elements' by next to nothing, and Bi's in Bi₂Se₃ by over half.", "The remaining notes are on the crystal's structure and ground state.", "The gap in r²SCAN is typically 20 to 30% too narrow, by our tests."], "caution": "Some of these results are doubtful; see the notes after them.", "structure": {"cell": {"a": 5.64, "b": 5.732, "c": 9.804, "beta": 124.98}, "sites": [["La", "4e", 0.2389, 0.0412, 0.7496], ["Mg", "2a", 0, 0, 0], ["Sn", "2d", 0.5, 0, 0.5], ["O", "4e", 0.1613, 0.2066, 0.4519], ["O", "4e", 0.245, 0.7097, 0.4507], ["O", "4e", 0.3426, 0.0268, 0.2516]], "relaxed_in": "r²SCAN", "starting_structure": "a calculated one from the Materials Project"}, "values": {"sites": {"La": {"Vzz_1e21_V_per_m2": -12.6, "asymmetry": 0.18, "Vzz_axis": "at 50° to its shortest bond (to O)", "isotope": "139La", "quadrupole_coupling_size_MHz": 62.6, "highest_NQR_line_MHz": 13.4}, "Mg": {"Vzz_1e21_V_per_m2": -0.117, "asymmetry": 0.91, "isotope": "25Mg", "quadrupole_coupling_size_MHz": 0.564, "highest_NQR_line_MHz": 0.152}, "Sn": {"Vzz_1e21_V_per_m2": -1.46, "asymmetry": 0.87}, "O1": {"Vzz_1e21_V_per_m2": 4.44, "asymmetry": 0.53, "isotope": "17O", "quadrupole_coupling_size_MHz": 2.75, "highest_NQR_line_MHz": 0.785}, "O2": {"Vzz_1e21_V_per_m2": 4.45, "asymmetry": 0.54, "isotope": "17O", "quadrupole_coupling_size_MHz": 2.76, "highest_NQR_line_MHz": 0.786}, "O3": {"Vzz_1e21_V_per_m2": 4.62, "asymmetry": 0.25, "isotope": "17O", "quadrupole_coupling_size_MHz": 2.86, "highest_NQR_line_MHz": 0.848}}}, "ground_state": {"method": "r²SCAN", "program": "dft", "energy_above_hull_meV_per_atom": 0, "magnetic_order": "none"}, "notes_on_the_results": {"notes": ["Where the asymmetry is near 1, Vzz's sign and axis say little.", "The remaining notes are on the crystal's structure and ground state.", "Learned potentials relaxed some other structures of this formula and put them higher, and DFT didn't calculate them, so one may still be lower."]}, "run_times": {"this_property": ["r²SCAN single point with electric field gradients (20 atoms, 150 k-points): 10 s on 16 vCPUs (AMD EPYC)."]}}